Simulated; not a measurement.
{"series": "On the (10-14) face of a dichloride of the CdCl₂ type, a metal atom takes 2 OH in exchange for the surface's halide", "what_changes": "the compound", "about": "These values are gathered from the members' own records, and the series may have further members that aren't given here. A pair of members is compared in the methods that have both. The methods disagree on it if two put it in opposite orders, each by more than any stated margin, and it's otherwise too close to tell if one is within that margin. Signs are counted likewise. A percentage is null where the mean size is within the margin. Agreement between methods doesn't show that they're right.", "quantities": [{"quantity": "the energy to take up the last ligand from its acid, in eV", "methods_and_checks": ["A model of a step in thermal atomic layer etching. Materials and reagents are varied systematically, so this pair needn't be a known or workable etch. Each value is the energy of its equation's right side less the left, so a large positive one is a very unfavourable step. What isn't in square brackets is a gas. Each gas is the one written molecule, though some would condense or form dimers, as those of Al and Ga do strongly. Plane-wave PAW DFT, with no zero-point terms. Learned potentials proposed the structures, r²SCAN+rVV10 converged them, and any other method is a single point on those. RPBE has no dispersion term, so can put a state that dispersion binds, as it does a large adsorbed molecule, far too high. This sort missed our check against the temperatures at which chlorosilanes and TiCl₄ begin to etch fluoride powders, which tests only an order. Over 17 cases, the energy of an atom's whole removal from one flat face in r²SCAN+rVV10 put 28 of 38 like pairs (74%) in the measured order, where the mark was 75% and chance gives 50%. Those cases rest on seven slabs, and no other ligand or sort of surface was tested. With two or more ligands on the atom, one search alone can miss a far lower form. "], "members": [{"member": "CoCl₂", "note": "[Co with 1 OH] + H₂O → [Co with 2 OH] + HCl. With 1 OH, 1 OH lies under the surface, and no way there was calculated. So that state's energy isn't that of binding on top. With 2 OH, 1 OH lies under the surface, and no way there was calculated. So that state's energy isn't that of binding on top. HSE06-D3(BJ) is less sure here. Its own record lists a doubt.", "r²SCAN+rVV10": 0.49, "HSE06-D3(BJ)": 0.58, "rev-vdW-DF2": 0.5, "RPBE": 0.39, "ωB97M-V": 0.44}, {"member": "MgCl₂", "note": "[Mg with 1 OH] + H₂O → [Mg with 2 OH] + HCl. With 1 OH, 1 OH lies under the surface, and no way there was calculated. So that state's energy isn't that of binding on top. With 2 OH, 1 OH lies under the surface, and no way there was calculated. So that state's energy isn't that of binding on top.", "r²SCAN+rVV10": 0.16, "HSE06-D3(BJ)": 0.28, "rev-vdW-DF2": 0.13, "RPBE": 0.07, "ωB97M-V": 0.19}, {"member": "MnCl₂", "note": "[Mn with 1 OH] + H₂O → [Mn with 2 OH] + HCl. With 1 OH, 1 OH lies under the surface, and no way there was calculated. So that state's energy isn't that of binding on top. With 2 OH, 1 OH lies under the surface, and no way there was calculated. So that state's energy isn't that of binding on top.", "r²SCAN+rVV10": 0.49, "HSE06-D3(BJ)": 0.61, "rev-vdW-DF2": 0.48, "RPBE": 0.4, "ωB97M-V": 0.5}, {"member": "NiCl₂", "note": "[Ni with 1 OH] + H₂O → [Ni with 2 OH] + HCl. With 1 OH, 1 OH lies under the surface, and no way there was calculated. So that state's energy isn't that of binding on top. With 2 OH, a form with a ligand on a neighbouring atom may lie lower. With 2 OH, 1 OH lies under the surface, and no way there was calculated. So that state's energy isn't that of binding on top. HSE06-D3(BJ) is less sure here.", "r²SCAN+rVV10": 0.39, "HSE06-D3(BJ)": 0.48, "rev-vdW-DF2": 0.5, "RPBE": 0.38, "ωB97M-V": 0.35}], "agreement": {"margin": 0.03, "all methods but RPBE": {"on_each_member's_sign": {"agree": 4, "disagree": 0}, "on_each_pair's_order": {"agree": 3, "disagree": 0, "too_close_to_tell": 3}}, "all methods": {"on_each_member's_sign": {"agree": 4, "disagree": 0}, "on_each_pair's_order": {"agree": 3, "disagree": 0, "too_close_to_tell": 3}}, "HSE06-D3(BJ) against r²SCAN+rVV10": {"on_each_member's_sign": {"agree": 4, "disagree": 0}, "on_each_pair's_order": {"agree": 5, "disagree": 0, "too_close_to_tell": 1}, "mean_difference": 0.105, "mean_absolute_difference_as_percent_of_the_mean_size": 27.5, "mean_absolute_difference_in_changes_between_members_as_percent_of_their_mean_size": 11.0}, "rev-vdW-DF2 against r²SCAN+rVV10": {"on_each_member's_sign": {"agree": 4, "disagree": 0}, "on_each_pair's_order": {"agree": 3, "disagree": 0, "too_close_to_tell": 3}, "mean_difference": 0.02, "mean_absolute_difference_as_percent_of_the_mean_size": 10.5, "mean_absolute_difference_in_changes_between_members_as_percent_of_their_mean_size": 40.4}, "ωB97M-V against r²SCAN+rVV10": {"on_each_member's_sign": {"agree": 4, "disagree": 0}, "on_each_pair's_order": {"agree": 5, "disagree": 0, "too_close_to_tell": 1}, "mean_difference": -0.0125, "mean_absolute_difference_as_percent_of_the_mean_size": 8.5, "mean_absolute_difference_in_changes_between_members_as_percent_of_their_mean_size": 26.6}, "RPBE against r²SCAN+rVV10": {"on_each_member's_sign": {"agree": 4, "disagree": 0}, "on_each_pair's_order": {"agree": 3, "disagree": 0, "too_close_to_tell": 3}, "mean_difference": -0.0725, "mean_absolute_difference_as_percent_of_the_mean_size": 19.0, "mean_absolute_difference_in_changes_between_members_as_percent_of_their_mean_size": 24.8}}}, {"quantity": "the energy for the atom to leave with its ligands, in eV", "methods_and_checks": ["A model of a step in thermal atomic layer etching. Materials and reagents are varied systematically, so this pair needn't be a known or workable etch. Each value is the energy of its equation's right side less the left, so a large positive one is a very unfavourable step. What isn't in square brackets is a gas. Each gas is the one written molecule, though some would condense or form dimers, as those of Al and Ga do strongly. Plane-wave PAW DFT, with no zero-point terms. Learned potentials proposed the structures, r²SCAN+rVV10 converged them, and any other method is a single point on those. RPBE has no dispersion term, so can put a state that dispersion binds, as it does a large adsorbed molecule, far too high. This sort missed our check against the temperatures at which chlorosilanes and TiCl₄ begin to etch fluoride powders, which tests only an order. Over 17 cases, the energy of an atom's whole removal from one flat face in r²SCAN+rVV10 put 28 of 38 like pairs (74%) in the measured order, where the mark was 75% and chance gives 50%. Those cases rest on seven slabs, and no other ligand or sort of surface was tested. With two or more ligands on the atom, one search alone can miss a far lower form. "], "members": [{"member": "CoCl₂", "note": "[Co with 2 OH] → [vacancy] + Co(OH)₂. With 2 OH, 1 OH lies under the surface, and no way there was calculated. So that state's energy isn't that of binding on top. HSE06-D3(BJ) is less sure here. Its own record lists a doubt.", "r²SCAN+rVV10": 3.67, "HSE06-D3(BJ)": 3.8, "rev-vdW-DF2": 2.71, "RPBE": 1.67, "ωB97M-V": 4.08}, {"member": "MgCl₂", "note": "[Mg with 2 OH] → [vacancy] + Mg(OH)₂. With 2 OH, 1 OH lies under the surface, and no way there was calculated. So that state's energy isn't that of binding on top.", "r²SCAN+rVV10": 4.99, "HSE06-D3(BJ)": 4.92, "rev-vdW-DF2": 4.58, "RPBE": 3.68, "ωB97M-V": 4.9}, {"member": "MnCl₂", "note": "[Mn with 2 OH] → [vacancy] + Mn(OH)₂. With 2 OH, 1 OH lies under the surface, and no way there was calculated. So that state's energy isn't that of binding on top.", "r²SCAN+rVV10": 3.77, "HSE06-D3(BJ)": 3.86, "rev-vdW-DF2": 3.07, "RPBE": 2.03, "ωB97M-V": 4.11}, {"member": "NiCl₂", "note": "[Ni with 2 OH] → [vacancy] + Ni(OH)₂. With 2 OH, a form with a ligand on a neighbouring atom may lie lower. With 2 OH, 1 OH lies under the surface, and no way there was calculated. So that state's energy isn't that of binding on top. HSE06-D3(BJ) is less sure here.", "r²SCAN+rVV10": 4.4, "HSE06-D3(BJ)": 4.18, "rev-vdW-DF2": 3.28, "RPBE": 2.2, "ωB97M-V": 4.57}], "agreement": {"margin": 0.03, "all methods but RPBE": {"on_each_member's_sign": {"agree": 4, "disagree": 0}, "on_each_pair's_order": {"agree": 5, "disagree": 0, "too_close_to_tell": 1}}, "all methods": {"on_each_member's_sign": {"agree": 4, "disagree": 0}, "on_each_pair's_order": {"agree": 5, "disagree": 0, "too_close_to_tell": 1}}, "HSE06-D3(BJ) against r²SCAN+rVV10": {"on_each_member's_sign": {"agree": 4, "disagree": 0}, "on_each_pair's_order": {"agree": 6, "disagree": 0}, "mean_difference": -0.0175, "mean_absolute_difference_as_percent_of_the_mean_size": 3.0, "mean_absolute_difference_in_changes_between_members_as_percent_of_their_mean_size": 26.4}, "rev-vdW-DF2 against r²SCAN+rVV10": {"on_each_member's_sign": {"agree": 4, "disagree": 0}, "on_each_pair's_order": {"agree": 6, "disagree": 0}, "mean_difference": -0.798, "mean_absolute_difference_as_percent_of_the_mean_size": 19.0, "mean_absolute_difference_in_changes_between_members_as_percent_of_their_mean_size": 52.1}, "ωB97M-V against r²SCAN+rVV10": {"on_each_member's_sign": {"agree": 4, "disagree": 0}, "on_each_pair's_order": {"agree": 5, "disagree": 0, "too_close_to_tell": 1}, "mean_difference": 0.208, "mean_absolute_difference_as_percent_of_the_mean_size": 6.0, "mean_absolute_difference_in_changes_between_members_as_percent_of_their_mean_size": 36.4}, "RPBE against r²SCAN+rVV10": {"on_each_member's_sign": {"agree": 4, "disagree": 0}, "on_each_pair's_order": {"agree": 6, "disagree": 0}, "mean_difference": -1.81, "mean_absolute_difference_as_percent_of_the_mean_size": 43.1, "mean_absolute_difference_in_changes_between_members_as_percent_of_their_mean_size": 63.8}}}, {"quantity": "the energy of the whole removal from this site, in eV", "methods_and_checks": ["A model of a step in thermal atomic layer etching. Materials and reagents are varied systematically, so this pair needn't be a known or workable etch. Each value is the energy of its equation's right side less the left, so a large positive one is a very unfavourable step. What isn't in square brackets is a gas. Each gas is the one written molecule, though some would condense or form dimers, as those of Al and Ga do strongly. Plane-wave PAW DFT, with no zero-point terms. Learned potentials proposed the structures, r²SCAN+rVV10 converged them, and any other method is a single point on those. RPBE has no dispersion term, so can put a state that dispersion binds, as it does a large adsorbed molecule, far too high. This sort missed our check against the temperatures at which chlorosilanes and TiCl₄ begin to etch fluoride powders, which tests only an order. Over 17 cases, the energy of an atom's whole removal from one flat face in r²SCAN+rVV10 put 28 of 38 like pairs (74%) in the measured order, where the mark was 75% and chance gives 50%. Those cases rest on seven slabs, and no other ligand or sort of surface was tested. With two or more ligands on the atom, one search alone can miss a far lower form. "], "members": [{"member": "CoCl₂", "note": "[surface] + 2 H₂O → [vacancy] + Co(OH)₂ + 2 HCl. HSE06-D3(BJ) is less sure here. Its own record lists a doubt.", "r²SCAN+rVV10": 4.5, "HSE06-D3(BJ)": 4.83, "rev-vdW-DF2": 3.63, "RPBE": 2.46, "ωB97M-V": 4.84}, {"member": "MgCl₂", "note": "[surface] + 2 H₂O → [vacancy] + Mg(OH)₂ + 2 HCl.", "r²SCAN+rVV10": 5.15, "HSE06-D3(BJ)": 5.33, "rev-vdW-DF2": 4.7, "RPBE": 3.74, "ωB97M-V": 5.13}, {"member": "MnCl₂", "note": "[surface] + 2 H₂O → [vacancy] + Mn(OH)₂ + 2 HCl.", "r²SCAN+rVV10": 4.6, "HSE06-D3(BJ)": 4.93, "rev-vdW-DF2": 3.9, "RPBE": 2.77, "ωB97M-V": 4.96}, {"member": "NiCl₂", "note": "[surface] + 2 H₂O → [vacancy] + Ni(OH)₂ + 2 HCl.", "r²SCAN+rVV10": 5.1, "HSE06-D3(BJ)": 5.07, "rev-vdW-DF2": 4.23, "RPBE": 2.94, "ωB97M-V": 5.18}], "agreement": {"margin": 0.03, "all methods but RPBE": {"on_each_member's_sign": {"agree": 4, "disagree": 0}, "on_each_pair's_order": {"agree": 5, "disagree": 1}}, "all methods": {"on_each_member's_sign": {"agree": 4, "disagree": 0}, "on_each_pair's_order": {"agree": 5, "disagree": 1}}, "HSE06-D3(BJ) against r²SCAN+rVV10": {"on_each_member's_sign": {"agree": 4, "disagree": 0}, "on_each_pair's_order": {"agree": 6, "disagree": 0}, "mean_difference": 0.203, "mean_absolute_difference_as_percent_of_the_mean_size": 4.5, "mean_absolute_difference_in_changes_between_members_as_percent_of_their_mean_size": 50.2}, "rev-vdW-DF2 against r²SCAN+rVV10": {"on_each_member's_sign": {"agree": 4, "disagree": 0}, "on_each_pair's_order": {"agree": 6, "disagree": 0}, "mean_difference": -0.722, "mean_absolute_difference_as_percent_of_the_mean_size": 14.9, "mean_absolute_difference_in_changes_between_members_as_percent_of_their_mean_size": 58.4}, "ωB97M-V against r²SCAN+rVV10": {"on_each_member's_sign": {"agree": 4, "disagree": 0}, "on_each_pair's_order": {"agree": 5, "disagree": 1}, "mean_difference": 0.19, "mean_absolute_difference_as_percent_of_the_mean_size": 4.1, "mean_absolute_difference_in_changes_between_members_as_percent_of_their_mean_size": 57.1}, "RPBE against r²SCAN+rVV10": {"on_each_member's_sign": {"agree": 4, "disagree": 0}, "on_each_pair's_order": {"agree": 6, "disagree": 0}, "mean_difference": -1.86, "mean_absolute_difference_as_percent_of_the_mean_size": 38.4, "mean_absolute_difference_in_changes_between_members_as_percent_of_their_mean_size": 100.4}}}, {"quantity": "the energy of the whole removal from the bulk crystal, in eV", "methods_and_checks": ["A model of a step in thermal atomic layer etching. Materials and reagents are varied systematically, so this pair needn't be a known or workable etch. Each value is the energy of its equation's right side less the left, so a large positive one is a very unfavourable step. What isn't in square brackets is a gas. Each gas is the one written molecule, though some would condense or form dimers, as those of Al and Ga do strongly. Plane-wave PAW DFT, with no zero-point terms. Learned potentials proposed the structures, r²SCAN+rVV10 converged them, and any other method is a single point on those. RPBE has no dispersion term, so can put a state that dispersion binds, as it does a large adsorbed molecule, far too high. This sort missed our check against the temperatures at which chlorosilanes and TiCl₄ begin to etch fluoride powders, which tests only an order. Over 17 cases, the energy of an atom's whole removal from one flat face in r²SCAN+rVV10 put 28 of 38 like pairs (74%) in the measured order, where the mark was 75% and chance gives 50%. Those cases rest on seven slabs, and no other ligand or sort of surface was tested. With two or more ligands on the atom, one search alone can miss a far lower form. "], "members": [{"member": "CoCl₂", "note": "[Co's share of the crystal] + 2 H₂O → Co(OH)₂ + 2 HCl. Its own record lists a doubt.", "r²SCAN+rVV10": 3.96, "HSE06-D3(BJ)": 4.15, "rev-vdW-DF2": 3.4, "RPBE": 2.35, "ωB97M-V": 4.11}, {"member": "MgCl₂", "note": "[Mg's share of the crystal] + 2 H₂O → Mg(OH)₂ + 2 HCl.", "r²SCAN+rVV10": 4.48, "HSE06-D3(BJ)": 4.64, "rev-vdW-DF2": 4.05, "RPBE": 3.28, "ωB97M-V": 4.44}, {"member": "MnCl₂", "note": "[Mn's share of the crystal] + 2 H₂O → Mn(OH)₂ + 2 HCl.", "r²SCAN+rVV10": 4.08, "HSE06-D3(BJ)": 4.33, "rev-vdW-DF2": 3.49, "RPBE": 2.56, "ωB97M-V": 4.34}, {"member": "NiCl₂", "note": "[Ni's share of the crystal] + 2 H₂O → Ni(OH)₂ + 2 HCl.", "r²SCAN+rVV10": 4.29, "HSE06-D3(BJ)": 4.33, "rev-vdW-DF2": 3.51, "RPBE": 2.44, "ωB97M-V": 4.33}], "agreement": {"margin": 0.03, "all methods but RPBE": {"on_each_member's_sign": {"agree": 4, "disagree": 0}, "on_each_pair's_order": {"agree": 5, "disagree": 0, "too_close_to_tell": 1}}, "all methods": {"on_each_member's_sign": {"agree": 4, "disagree": 0}, "on_each_pair's_order": {"agree": 5, "disagree": 1}}, "HSE06-D3(BJ) against r²SCAN+rVV10": {"on_each_member's_sign": {"agree": 4, "disagree": 0}, "on_each_pair's_order": {"agree": 5, "disagree": 0, "too_close_to_tell": 1}, "mean_difference": 0.16, "mean_absolute_difference_as_percent_of_the_mean_size": 3.8, "mean_absolute_difference_in_changes_between_members_as_percent_of_their_mean_size": 37.3}, "rev-vdW-DF2 against r²SCAN+rVV10": {"on_each_member's_sign": {"agree": 4, "disagree": 0}, "on_each_pair's_order": {"agree": 5, "disagree": 0, "too_close_to_tell": 1}, "mean_difference": -0.59, "mean_absolute_difference_as_percent_of_the_mean_size": 14.0, "mean_absolute_difference_in_changes_between_members_as_percent_of_their_mean_size": 61.0}, "ωB97M-V against r²SCAN+rVV10": {"on_each_member's_sign": {"agree": 4, "disagree": 0}, "on_each_pair's_order": {"agree": 5, "disagree": 0, "too_close_to_tell": 1}, "mean_difference": 0.103, "mean_absolute_difference_as_percent_of_the_mean_size": 2.9, "mean_absolute_difference_in_changes_between_members_as_percent_of_their_mean_size": 57.1}, "RPBE against r²SCAN+rVV10": {"on_each_member's_sign": {"agree": 4, "disagree": 0}, "on_each_pair's_order": {"agree": 5, "disagree": 1}, "mean_difference": -1.55, "mean_absolute_difference_as_percent_of_the_mean_size": 36.8, "mean_absolute_difference_in_changes_between_members_as_percent_of_their_mean_size": 115.3}}}]}